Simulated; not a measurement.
{"material": "an amorphous solid of 6.6% La₂O₃, 3.5% Nb₂O₅, 19.4% B₂O₃, 8.1% SiO₂, 62.4% MgO by moles", "nominal_atomic_percent": {"B": 12.8, "La": 4.37, "Mg": 20.53, "Nb": 2.29, "O": 57.34, "Si": 2.67}, "how_its_cells_were_made": "The learned potential PET-MAD-S 1.6 cooled 6 melts of about 102 atoms (starting temperature 2700 to 3300 K) at 74 to 91 K/ps, with its pressure corrected to DFT's, to 45% of their starting temperature, and then to 300 K in a few ps. VASP, in r²SCAN+rVV10 without spin, then relaxed each glass's atoms and volume at 0 K. Springs kept the hot anions from pairing. So fast a quench leaves more disorder than a real glass has, and the composition may really crystallise or unmix.", "cells": 6, "density": {"method": "The volume that VASP's r²SCAN+rVV10 gave after the learned potential's quench.", "known_error": "It was 4% from the measured density (root mean square) in 45 oxide glasses and dense films.", "g_per_cm3": 3.56}, "thermal_conductivity": {"method": "Calculated by the harmonic theory of Allen and Feldman, in r²SCAN+rVV10 without spin, by our plane-wave PAW DFT code. That relaxed each cell's atoms again at its volume, to 0.003 eV/Å, and found its force constants by perturbation theory, at 500 eV and Γ. They were interpolated to 4×4×4 wavevectors, with the long-ranged forces of the Born charges. A mode's diffusivity sums its couplings to the others by the heat flux, and we gave that sum's delta function a Gaussian's standard deviation of 1.3 meV, which is four spacings of the lower half of the modes. The modes have Bose–Einstein statistics, and the structure is frozen at every temperature. Anharmonicity, the long free paths of sound waves, any electrons' heat and a film's interfaces are left out.", "known_error": "It usually reads low, and it failed its check on films. For about 55 bulk oxide glasses at room temperature, it gave a median 0.8 of the measured value, and 0.65 to 1.1 for eight in ten. About a quarter of those were measured as diffusivities, which we multiplied by our own heat capacities. For 19 oxide and nitride films the median was 0.8 too, but that range was 0.5 to 1.6, and it predicted the changes between one laboratory's films no better than assuming none. In–Zn and In–Ga–Zn oxides read 0.45 to 0.75, and no oxide of Hf or Zr could be checked. Other temperatures are nearly unchecked, and the cold values can be much lower still, as Si₃N₄'s was at 100 K.", "numerical_tests": "In tests on three to fourteen oxide cells each, other k-points, a higher cutoff or HSE06 moved the value at 300 K by under 2%. Twice the atoms moved Al₂O₃'s by 2%, and SiO₂'s by −1 ± 8%. VASP's force constants, with our own sum, agreed within 3% in two cells.", "cautions": ["Some of these results are doubtful; see the notes after them."], "at_300_k_w_per_m_k": 0.883, "its_standard_error_over_the_cells": 0.01, "by_cell_at_300_k_w_per_m_k": {"1": 0.865, "2": 0.923, "3": 0.907, "4": 0.858, "5": 0.897, "6": 0.848}, "thermal_diffusivity_at_300_k_mm2_per_s": 0.369, "by_temperature_w_per_m_k": {"100 K": 0.444, "150 K": 0.628, "200 K": 0.749, "250 K": 0.828, "300 K": 0.883, "400 K": 0.951, "500 K": 0.99, "600 K": 1.02}, "notes_on_the_results": {"cautions": ["In cell 6, some interpolated modes away from Γ are imaginary, and are left out."]}}, "minimum_thermal_conductivity": {"method": "Cahill and Pohl's formula, for comparison, with the speeds of sound from Voigt's averages of VASP's r²SCAN+rVV10 elastic constants. For those a learned potential proposed how the ions follow a strain.", "known_error": "For about 75 oxides and nitrides, the value at 300 K was a median 1.0 times the measured one, and 0.7 to 1.6 for eight in ten. Such cells' Young's moduli average about a fifth under the measured ones, so the speeds are probably a tenth low.", "longitudinal_and_transverse_speeds_km_per_s": [6.15, 3.17], "at_300_k_w_per_m_k": 1.2, "at_high_temperature_w_per_m_k": 1.4}, "thermodynamics": {"method": "Our harmonic sums over the same r²SCAN+rVV10 modes of our DFT code, at constant volume.", "known_error": "They weren't checked against measurements. They leave out anharmonicity, expansion, the glass transition and the configurational entropy.", "heat_capacity_j_per_g_k": {"100 K": 0.25, "150 K": 0.396, "200 K": 0.512, "250 K": 0.602, "300 K": 0.673, "400 K": 0.773, "500 K": 0.838, "600 K": 0.882}, "vibrational_entropy_at_300_k_j_per_k_and_mole_of_atoms": 16.1, "zero_point_energy_mev_per_atom": 90.9}, "vibrations": {"method": "Our sums over the same harmonic r²SCAN+rVV10 modes and Allen–Feldman diffusivities of our DFT code, with the cells pooled. A participation ratio is 1 where all atoms share a mode's energy equally.", "known_error": "They weren't checked against measurements. In four cells of various glasses, VASP's wavenumbers agreed within about 5 cm⁻¹ (root mean square). So small a cell describes the lowest band poorly, and overstates a localised mode's participation ratio.", "columns": ["per cent of the modes", "their mean diffusivity in mm²/s", "per cent of the conductivity at 300 K", "their mean participation ratio at Γ", "per cent of the infrared intensity at Γ, by the Born charges of every cell"], "by_wavenumber_per_cm": {"0 to 100": [5.6, 0.697, 16.0, 0.18, 0.9], "100 to 200": [14.5, 0.497, 28.3, 0.39, 3.9], "200 to 300": [16.0, 0.424, 24.7, 0.43, 7.0], "300 to 400": [14.2, 0.342, 15.9, 0.39, 10.4], "400 to 500": [11.8, 0.263, 8.8, 0.31, 11.5], "500 to 600": [8.2, 0.172, 3.4, 0.23, 6.9], "600 to 700": [7.3, 0.102, 1.4, 0.15, 7.0], "700 to 800": [5.6, 0.098, 0.9, 0.1, 6.8], "800 to 900": [3.0, 0.046, 0.2, 0.07, 3.2], "900 to 1000": [4.3, 0.049, 0.2, 0.06, 5.2], "1000 to 1100": [1.3, 0.048, 0.0, 0.06, 3.1], "1100 to 1200": [1.4, 0.082, 0.1, 0.05, 6.2], "1200 to 1300": [2.9, 0.12, 0.1, 0.06, 12.0], "1300 to 1400": [2.4, 0.129, 0.1, 0.05, 10.2], "1400 to 1500": [1.4, 0.168, 0.0, 0.05, 5.4], "1500 to 1600": [0.1, 0.189, 0.0, 0.02, 0.3]}}, "dielectric_response": {"method": "Perturbation theory in r²SCAN+rVV10 by our DFT code, on a shifted 2×2×2 mesh, with the ions' part from the harmonic modes at Γ. One soft mode can dominate that part in a cell, so these are medians over every cell.", "known_error": "These weren't themselves checked against measurements. In 356 oxide cells both constants were a median 2% above those of a method in VASP, whose static constant erred by about 25% against measured oxides. That one was 1.6 to 1.8 times too high for five of nine films with much La or Zr, and only 0.4 to 0.6 of the four highest measured constants, those of Nb₂O₅, SrTa₂O₆, LaLuO₃ and a bismuth borate.", "electronic_dielectric_constant": 3.01, "static_dielectric_constant": 11.1, "mean_born_charges_e": {"B": 2.12, "La": 3.99, "Mg": 2.07, "Nb": 4.67, "O": -1.85, "Si": 3.07}}, "run_times": ["r²SCAN+rVV10 relaxation, perturbation theory with a field and Allen–Feldman sums in our DFT code, 6 runs (101 to 103 atoms): 441 to 597 s each on 16 vCPUs (AMD EPYC)."]}